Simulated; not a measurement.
{"formula": "KNiAsCl6", "space_group": "P312", "property": "effective masses", "method": {"name": "r²SCAN+U+rVV10 without spin–orbit coupling or phonons, as the bare bands' conductivity masses, averaged over each edge's carriers at 300 K", "program": "The DFT code and BoltzTraP2 26.3.1"}, "notes": ["A carrier's mass is the harmonic mean over directions.", "The distance to the next band is the least at one k-point, among the states within 0.1 eV of the edge.", "A density-of-states mass is that of one band with both spins which would hold as many carriers.", "The moments are held in their order, which a real crystal may have lost at 300 K. Another order, even of nearly the same energy, can halve or double a heavy mass.", "These masses can depend strongly on the U, and with the same U two codes differed by a quarter in one of our tests. Real carriers in such a crystal may hop as small polarons, which are left out.", "Coordinates of k are in the reciprocal axes of the conventional cell.", "The remaining notes are on the crystal's structure and ground state.", "In our tests on five chlorides and bromides, the gap in r²SCAN with a U was up to 1.5 eV too narrow.", "r²SCAN+U+rVV10 can choose the wrong magnetic order, or give one to a crystal that really has none."], "caution": "Some of these results are doubtful; see the notes after them.", "structure": {"cell": {"a": 6.345, "c": 6.815}, "sites": [["K", "1a", 0, 0, 0], ["Ni", "1d", "1/3", "2/3", 0.5], ["As", "1f", "2/3", "1/3", 0.5], ["Cl", "6l", 0.0106, 0.3722, 0.7058]], "relaxed_in": "r²SCAN+U+rVV10 (U = 2.4 eV on Ni)", "starting_structure": "a calculated one from the Alexandria database"}, "values": {"electron_mass_mₑ": 19, "electron_masses_by_direction_mₑ": {"in the ab plane": 20, "along c": 17}, "electron_density_of_states_mass_mₑ": 12, "effective_density_of_conduction_states_at_300_K_per_cm3": 1.1e+21, "conduction_bottom_at": "near k = (0.65, −0.32, 0.34)", "distance_to_the_next_conduction_band_of_its_spin_eV": 0.01, "distance_to_the_conduction_bottom_of_the_other_spin_eV": 0.82, "hole_mass_mₑ": 11, "hole_masses_by_direction_mₑ": {"in the ab plane": 13, "along c": 8.3}, "hole_density_of_states_mass_mₑ": 10, "effective_density_of_valence_states_at_300_K_per_cm3": 8.1e+20, "valence_top_at": "near k = (0.19, 0, 0.5)", "distance_to_the_next_valence_band_of_its_spin_eV": 0.59, "distance_to_the_valence_top_of_the_other_spin_eV": 0.07}, "ground_state": {"method": "r²SCAN+U+rVV10", "program": "dft", "energy_above_hull_meV_per_atom": 57, "magnetic_order": "ferromagnetic", "kind_of_order_is_decided_in_this_method": false}, "notes_on_the_results": {"notes": ["The remaining notes are on the crystal's structure and ground state.", "The magnetic order is undecided, since the lowest states are too close to rank with confidence."], "on_the_method": {"known_error": "We have no test on magnets or on bands as narrow as its electrons' and holes', whose masses depend strongly on the functional and the U, and whose real carriers often hop as small polarons."}}, "run_times": {"this_property": ["r²SCAN+U+rVV10 single point with band energies, 4 runs (9 atoms, 192 k-points, spin-polarised): from 20 s (bands at 40 k-points) to 58 s (bands at 320 k-points) on 16 vCPUs (Intel Xeon), summing to 2.9 min.", "r²SCAN+U+rVV10 single point with band energies (9 atoms, 192 k-points, bands at 2 k-points, spin-polarised): 55 s on 4 vCPUs (Intel Xeon).", "BoltzTraP2, band interpolation and Boltzmann transport (9 atoms, 4 bands, 147 irreducible k-points): 6 s on 4 vCPUs (Intel Xeon).", "Together these used 50 vCPU-minutes."]}}